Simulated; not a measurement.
{"formula": "PtPuBr6", "space_group": "C2/m", "property": "relaxed structure and formation energy", "method": {"name": "r²SCAN+rVV10", "program": "dft", "known_error": "On compounds of Pa to Cm in our tests, with or without rVV10, it missed over 50 measured formation enthalpies by 0.07 to 0.08 eV per atom and 147 volumes by 2.2% on average."}, "notes": ["DFT took every step of the relaxation. No distortion of lower symmetry was looked for, except any that an order of spins or orbitals brings, so the crystal may be unstable against one.", "The values with spin–orbit coupling rest on a further run, with no atom moved and the spins started along c. All the others leave it out. With Pa to Cm we haven't tested the coupling's effect on the formation energy against measurement, and it can differ much between functionals and between programs.", "The hull is built from a list of measured and predicted phases of these elements, in the same method. Most of those were relaxed by a learned potential and then loosely by DFT, which in a few left the potential's cell as it was.", "In our tests the cohesive energies of 22 transition metals missed by 0.4 eV per atom on average, and a compound carries its elements' errors in proportion.", "In our tests the cohesive energies of Th to Cm missed by up to 1 eV per atom.", "The density takes Pu's mass number as 244.", "A label such as Br1 counts that element's sites, in the structure's order.", "The formation energy is relative to fcc Pt, distorted δ-Pu (not its usual form, antiferromagnetic in r²SCAN+rVV10, unlike the real metal) and solid Br₂.", "Our list of phases has no other structure of this formula, so none was compared.", "A partly filled 5f shell has several states in r²SCAN, and a calculation can end in one that is up to 0.1 eV per atom above the lowest, with another gap and another ranking of the magnetic orders.", "The moments on plutonium are the spins alone, without the orbital moment, which opposes the spin and is usually as large or larger. The real moments on plutonium, and their order, may be quite different, or they may vanish. With five 5f electrons plutonium's real moment is about 1 μB at most, and with six it is zero, so a larger spin here doesn't mean a larger real moment.", "Plutonium has no stable isotope, so this crystal is radioactive.", "Its gap is called direct or indirect in the zone of the magnetic cell, which is twice as large as the crystal's primitive cell and folds its bands. r²SCAN puts the filled 5f levels of plutonium too high and the empty ones too low, so the real gap may be much wider than r²SCAN's, as it was by 1.5 to 2 eV in our tests of three dioxides.", "r²SCAN+rVV10 can choose the wrong magnetic order, or give one to a crystal that really has none."], "caution": "Some of these results are doubtful; see the notes after them.", "values": {"formation_energy_eV_per_atom": -1.041, "energy_above_hull_meV_per_atom": 88, "cohesive_energy_eV_per_atom": 3.38, "band_gap_eV": 0.64, "gap_is_direct": false, "least_direct_gap_eV": 0.69, "density_g_per_cm3": 6.12, "volume_Å3_per_atom": 31.14, "magnetic_order": "antiferromagnetic", "kind_of_order_is_decided_in_this_method": true, "net_moment_μB_per_formula_unit": 0.0, "formation_energy_with_spin_orbit_eV_per_atom": -1.036, "band_gap_with_spin_orbit_eV": 0.59, "dimensions_of_bonding": 1, "is_polar": false, "nearest_neighbours_Å": {"Pt–Br": 2.46, "Pu–Br": 2.68}, "neighbours": {"Pt": "6 Br (4 at 2.46 and 2 at 3.13 Å) [PtBr₄ square, angles 86 to 94°]", "Pu": "6 Br (2 at 2.68 and 4 at 2.85 Å) [PuBr₆ octahedron, angles 79 to 101°]", "Br1": "1 Pu at 2.68 Å and 1 Pt at 3.13 Å", "Br2": "1 Pt at 2.46 Å and 1 Pu at 2.85 Å"}, "shortest_distances_of_other_pairs_Å": {"Pt–Pu": 3.87}, "lowest_mixture_of_other_formulas": [{"formula": "PtBr3", "space_group": "R-3", "share_of_atoms": 0.5, "formation_energy_eV_per_atom": -0.322, "structure_is_from": "the Materials Project"}, {"formula": "PuBr3", "space_group": "C2/m", "share_of_atoms": 0.5, "formation_energy_eV_per_atom": -1.936, "structure_is_from": "the Materials Project"}], "energy_above_that_mixture_meV_per_atom": 88}, "structure": {"cell": {"a": 6.956, "b": 11.077, "c": 7.01, "beta": 112.71}, "sites": [["Pt", "2a", 0, 0, 0], ["Pu", "2d", 0, 0.5, 0.5], ["Br", "4i", 0.2746, 0, 0.7354], ["Br", "8j", 0.2087, 0.1632, 0.2234]], "relaxed_in": "r²SCAN+rVV10", "before_relaxation": {"source": "a calculated one from the Alexandria database", "space_group": "C2/m", "cell": {"a": 7.464, "b": 11.913, "c": 7.577, "beta": 118.38}, "sites": [["Pt", "2a", 0, 0, 0], ["Pu", "2d", 0, 0.5, 0.5], ["Br", "4i", 0.2955, 0, 0.7087], ["Br", "8j", 0.2118, 0.1531, 0.2215]]}}, "notes_on_the_results": {"notes": ["Through its 6 Br, Pt shares edges with 2 Pu, and corners with 2 Pu. Through its 6 Br, Pu shares edges with 2 Pt, and corners with 2 Pt.", "The strongest bonds, judged by their lengths, form chains, and the shortest contact between those is Pt–Br at 3.13 Å.", "Started from a learned potential's guess instead, DFT relaxes the crystal into another form, which isn't clearly lower.", "Spin–orbit coupling changes the gap by at most a third, and on average narrows the direct gaps by under a third of the least one, so the bands are taken not to be inverted by it."]}, "run_times": {"relaxation_and_ground_state": ["The learned potential PET-OMat, first guess at the structure, which DFT may not use (8 atoms): 13 s on 4 vCPUs (AMD EPYC).", "r²SCAN+rVV10 single point, 6 runs (8 atoms, spin-polarised): from 60 s (84 k-points, light settings) to 2.5 min (24 k-points) on 4 vCPUs (Intel Xeon), summing to 8.1 min.", "r²SCAN+rVV10 single point, 26 runs (spin-polarised): from 12 s (16 atoms, 42 k-points, light settings) to 3.5 min (16 atoms, 48 k-points, light settings) on 16 vCPUs, summing to 16 min.", "r²SCAN+rVV10 relaxation, 10 runs (spin-polarised): from 28 s (8 atoms, 32 k-points, 2 steps) to 6.7 min (8 atoms, 54 k-points, 21 steps) on 16 vCPUs (Intel Xeon), summing to 26 min.", "r²SCAN+rVV10 single point with band energies, 3 runs (16 atoms, spin-polarised): from 44 s (32 k-points, bands at 14 k-points) to 84 s (96 k-points, bands at 79 k-points) on 16 vCPUs (Intel Xeon), summing to 3.3 min.", "r²SCAN+rVV10+SOC single point with band energies, 2 runs (16 atoms, 32 k-points): 6.7 min (bands at 14 k-points) and 30 min (with a search for the band edges over many further k-points) on 16 vCPUs (Intel Xeon).", "Together these used 22 vCPU-hours."]}}